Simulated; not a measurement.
{"material": "AlN with Mg on 8.33% of the cation sites and Hf on 8.33% of the cation sites, as a (0001) film at 0% biaxial strain", "series": ["AlN with 4 Mg on cation sites and 4 X on cation sites, in a cell of 48 formula units, as a film at 0% strain: the element X changes", "AlN with 4 X on cation sites and 4 Hf on cation sites, in a cell of 48 formula units, as a film at 0% strain: the element X changes", "AlN with n Mg on cation sites and n Hf on cation sites, in a cell of 48 formula units, as a film at 0% strain: the number n changes", "AlN with 4 Mg on cation sites and 4 Hf on cation sites, in a cell of 48 formula units, as a film: the strain changes"], "method": "Plane-wave PAW DFT in our DFT code, with static nuclei, in a neutral periodic cell of 48 formula units, Al40Mg4Hf4N48. Structures were searched with the learned potential PET-MAD, which also proposed the steps, and relaxed on r²SCAN+rVV10's forces at the k-point (¼, ¼, ¼). Values in r²SCAN, PBEsol and LDA are each relaxed again in that functional, on its own lattice, and HSE06's are single points on the r²SCAN+rVV10 structures. Energies, gaps and charges are taken on four k-points that include Γ, after a search for lower electronic states, which also tries spin in the main method, and in the others if the gap is narrow. A gap is between the last filled and the first empty level there, a defect's included. The smooth cutoff is centred at 570 eV, or 510 eV in HSE06. The film is a bulk cell with no surfaces, whose plane is held at this strain from the same composition's stress-free wurtzite phase (positive is tensile). Its height is free. The cations are in one fixed quasi-random arrangement. Coordinations are Hoppe's effective ones, with their weighted bond lengths. The dopants' and vacancies' sites aren't searched again in the reversed state, so it can differ in energy. Uniform reversal is a climbing elastic band on which the columns of atoms along c are held in step. The atoms are otherwise free. A barrier is its top over the starting state. That top wasn't tested for a second unstable direction, so a lower way may lie beside it. The polarisation is half the charge that a reversal moves along c, by Berry phases. Those phases, and the images' and the reversed state's energies, are at (¼, ¼, ¼). The steepest slope is the field along c at which the band's own path would run downhill throughout. Nothing is relaxed in a field, so it only estimates the intrinsic coercive field. Real films switch by nuclei and moving walls, at lower fields. The free path holds no atoms, and its barrier depends on the cell's size. It was searched with PET-MAD, on which its way between the saddles rests. The other methods have only the saddle that is highest in the main one.", "known_errors": ["The checks against measurements give mean differences, for r²SCAN+rVV10 unless another method is named. Our marks were set beforehand. A value's is in brackets, and changes between compositions or stresses have to be within 50% of their size, with 80% going the right way.", "The polarisation, against the remanent one of AlScN, AlBN, AlYN, AlGdN, GaScN and ZnMgO films: 7% off on 15 values (mark 10%); the changes are 37% off; 6 of 6 go the right way. This met our marks.", "The steepest slope of a uniform reversal's energy against its polarisation, in stress-free cells, against alloy films' coercive fields: 4.0 times as large on 9 values (mark 50%). This missed our marks. In clamped AlScN it's 6 times. Films switch by nuclei and moving walls.", "That slope's relative changes, against those of coercive fields: the changes are 39% off; 12 of 14 go the right way. This met our marks.", "Barriers have no measured values. Other dopants weren't checked, nor the effects of vacancies.", "VASP's r²SCAN+rVV10 differs by 1% on 6 barriers (of 228 meV per formula unit on average).", "In undoped crystals, on 24 barriers (of 409 meV per formula unit on average), the differences from the RPA are 3% for r²SCAN+rVV10, 4% for r²SCAN, 8% for PBEsol, 4% for LDA and 2% for HSE06.", "The free path is searched twice, the second time harder, and the lower sound one is kept. ", "Our DFT code warns that the Berry phases' mesh is coarse, but 2×2×4 k-points changed 7 polarisations by 0.2% at most.", "Another quasi-random arrangement of the dopants changed 12 uniform barriers by 4% on average, and 19 meV per formula unit at most."], "starting_state": {"r²SCAN+rVV10": {"a_A": 3.171, "c_A": 4.999, "c_over_a": 1.576, "mean_u": 0.3864, "least_and_most_buckling_of_a_column_A": [0.34, 0.64], "volume_per_cation_site_A3": 21.77, "by_element": {"Al": {"coordination": 4.0, "bond_A": 1.896, "bader_charge_e": 2.5}, "Mg": {"coordination": 4.0, "bond_A": 2.053, "bader_charge_e": 1.7}, "Hf": {"coordination": 4.0, "bond_A": 2.038, "bader_charge_e": 2.33}, "N": {"coordination": 3.9, "bond_A": 1.914, "bader_charge_e": -2.42}}, "mean_stress_in_the_plane_GPa": 0.0}, "gap_eV": {"r²SCAN+rVV10": 3.16, "HSE06": 3.95}}, "uniform_reversal": {"by the layered hexagonal structure": {"motion": "Each buckled layer flattens, and buckles the other way.", "barrier_meV_per_formula_unit": {"r²SCAN+rVV10": 323.4, "r²SCAN": 329.3, "PBEsol": 289.3, "LDA": 292.7, "HSE06": 322.4}, "polarisation_uC_per_cm2": {"r²SCAN+rVV10": 124.3, "r²SCAN": 124.3, "PBEsol": 123.1, "LDA": 124.8}, "steepest_slope_as_a_field_there_and_back_MV_per_cm": {"r²SCAN+rVV10": [29.6, 28.8], "r²SCAN": [29.9, 29.0], "PBEsol": [26.8, 26.1], "LDA": [27.6, 26.9]}, "reversed_state's_energy_meV_per_formula_unit": {"r²SCAN+rVV10": 4.2, "r²SCAN": 4.4, "PBEsol": 4.4, "LDA": 4.2}, "r²SCAN+rVV10": {"anions'_mean_travel_against_the_cations_A": 1.132, "effective_charge_of_an_anion_over_that_travel_e": -2.98, "images": {"charge_switched_uC_per_cm2": [0.0, 8.0, 19.4, 36.4, 61.3, 91.8, 124.1, 154.9, 185.3, 210.6, 228.2, 240.1, 248.6], "energy_meV_per_formula_unit": [0.0, 16.4, 60.0, 127.8, 216.0, 293.5, 323.4, 296.1, 220.6, 132.3, 63.9, 20.5, 4.2], "largest_force_left_eV_per_A": 0.03}}, "top": {"r²SCAN+rVV10": {"a_A": 3.171, "c_A": 4.47, "c_over_a": 1.41, "mean_u": 0.4995, "least_and_most_buckling_of_a_column_A": [-0.01, 0.02], "volume_per_cation_site_A3": 19.47, "by_element": {"Al": {"coordination": 3.5, "bond_A": 1.836, "bader_charge_e": 2.52}, "Mg": {"coordination": 4.1, "bond_A": 1.986, "bader_charge_e": 1.7}, "Hf": {"coordination": 4.3, "bond_A": 2.011, "bader_charge_e": 2.32}, "N": {"coordination": 3.6, "bond_A": 1.856, "bader_charge_e": -2.44}}, "mean_stress_in_the_plane_GPa": -29.2}, "gap_eV": {"r²SCAN+rVV10": 2.33, "HSE06": 3.06}}}}, "lowest_free_path_found": {"search": "PET-MAD relaxed 10 paths, towards 1 reversed state. The one that was kept, by its r²SCAN+rVV10 top, began as the route by the layered hexagonal structure, taken by single columns. It has 20 high summits in PET-MAD, of which r²SCAN+rVV10 refined 1.", "barrier_meV_per_formula_unit": {"r²SCAN+rVV10": 81.3, "r²SCAN": 78.2, "PBEsol": 78.8, "LDA": 81.9, "HSE06": 78.0}, "r²SCAN+rVV10": {"barrier_eV_per_cell": 3.9, "barrier_over_the_lowest_uniform_one": 0.25, "columns_at_the_top": {"under a fifth of the way": 14, "on their way": 1, "over four fifths of the way": 9}}, "top": {"r²SCAN+rVV10": {"a_A": 3.171, "c_A": 5.058, "c_over_a": 1.595, "mean_u": 0.4775, "least_and_most_buckling_of_a_column_A": [-0.67, 0.65], "volume_per_cation_site_A3": 22.03, "by_element": {"Al": {"coordination": 3.9, "bond_A": 1.888, "bader_charge_e": 2.5}, "Mg": {"coordination": 3.9, "bond_A": 2.042, "bader_charge_e": 1.7}, "Hf": {"coordination": 4.0, "bond_A": 2.034, "bader_charge_e": 2.34}, "N": {"coordination": 3.8, "bond_A": 1.906, "bader_charge_e": -2.42}}, "mean_stress_in_the_plane_GPa": -1.5}, "gap_eV": {"r²SCAN+rVV10": 3.1, "HSE06": 3.9}}}, "changes": {"from": "AlN with Mg on 8.33% of the cation sites and Hf on 8.33% of the cation sites, stress-free", "the barrier to uniform reversal by the layered hexagonal structure, in meV per formula unit": {"r²SCAN+rVV10": 173.4, "r²SCAN": 170.4, "PBEsol": 167.6, "LDA": 173.8, "HSE06": 174.4, "methods_agree_on_the_sign": "yes"}, "the barrier on the lowest free path found, in meV per formula unit": {"r²SCAN+rVV10": -1.9, "r²SCAN": -2.0, "PBEsol": -2.2, "LDA": -1.9, "HSE06": -2.3, "methods_agree_on_the_sign": "too close to tell"}, "the polarisation that reverses by the layered hexagonal structure, in μC/cm²": {"r²SCAN+rVV10": 0.2, "r²SCAN": 0.2, "PBEsol": 0.2, "LDA": 0.2, "methods_agree_on_the_sign": "too close to tell"}}, "r²SCAN+rVV10_structure_at_the_top_by_the_layered_hexagonal_structure": {"cell_A": [[9.513, 0.0, 0.0], [0.0, 10.985, 0.0], [0.0, 0.0, 8.941]], "fractional_positions": {"Al": "0.0035 0.9996 0.9707; 0.1666 0.2448 0.9701; 0.0006 0.1627 0.2200; 0.1657 0.4104 0.2084; 0.9946 0.9993 0.4727; 0.1602 0.2459 0.4727; 0.9993 0.1646 0.7232; 0.1616 0.4094 0.7335; 0.0028 0.5024 0.9601; 0.1651 0.7569 0.9493; 0.0042 0.6721 0.2198; 0.1659 0.9244 0.2328; 0.9979 0.5021 0.4847; 0.1622 0.7548 0.4926; 0.9999 0.6671 0.7238; 0.1649 0.9236 0.7109; 0.3303 0.0017 0.9699; 0.4976 0.2462 0.9590; 0.3322 0.1688 0.2301; 0.4975 0.4035 0.2109; 0.5065 0.2438 0.4837; 0.3310 0.1652 0.7129; 0.3333 0.4962 0.9579; 0.4981 0.7542 0.9459; 0.4979 0.9298 0.2221; 0.5025 0.7567 0.4977; 0.5007 0.9248 0.7215; 0.8344 0.2487 0.9594; 0.6645 0.1617 0.2094; 0.6711 0.9990 0.4734; 0.8314 0.2457 0.4847; 0.6679 0.1619 0.7333; 0.8368 0.4154 0.7235; 0.6654 0.4996 0.9501; 0.8381 0.7503 0.9595; 0.8362 0.9214 0.2099; 0.6698 0.4997 0.4957; 0.8369 0.7538 0.4852; 0.6711 0.6704 0.7230; 0.8346 0.9190 0.7334", "Mg": "0.3342 0.0029 0.4725; 0.5041 0.4097 0.7312; 0.3316 0.6686 0.7243; 0.6659 0.9981 0.9707", "Hf": "0.3274 0.6683 0.2149; 0.3331 0.4912 0.4866; 0.8364 0.4136 0.2222; 0.6665 0.6724 0.2224", "N": "0.0001 0.0018 0.2205; 0.1621 0.2479 0.2186; 0.9962 0.1647 0.4740; 0.1490 0.4089 0.4703; 0.9980 0.0020 0.7226; 0.1633 0.2468 0.7238; 0.9985 0.1665 0.9691; 0.1651 0.4139 0.9707; 0.0145 0.5092 0.2192; 0.1565 0.7620 0.2206; 0.9998 0.6654 0.4772; 0.1562 0.9160 0.4729; 0.0004 0.4996 0.7253; 0.1571 0.7577 0.7211; 0.0029 0.6663 0.9660; 0.1665 0.9187 0.9708; 0.3301 0.0052 0.2183; 0.5010 0.2426 0.2199; 0.3317 0.1815 0.4716; 0.5169 0.4089 0.4675; 0.3310 0.0012 0.7244; 0.5010 0.2364 0.7225; 0.3316 0.1679 0.9713; 0.5004 0.4157 0.9732; 0.3329 0.4846 0.2205; 0.4961 0.7673 0.2214; 0.3334 0.6752 0.4693; 0.5095 0.9159 0.4745; 0.3236 0.4923 0.7198; 0.5098 0.7552 0.7218; 0.3316 0.6645 0.9717; 0.4890 0.9138 0.9687; 0.6694 0.9987 0.2245; 0.8334 0.2374 0.2213; 0.6705 0.1641 0.4726; 0.8345 0.4158 0.4739; 0.6712 0.9991 0.7187; 0.8338 0.2512 0.7228; 0.6683 0.1757 0.9696; 0.8356 0.4182 0.9714; 0.6532 0.4939 0.2205; 0.8462 0.7566 0.2220; 0.6684 0.6662 0.4741; 0.8342 0.9150 0.4720; 0.6780 0.5056 0.7248; 0.8355 0.7511 0.7226; 0.6670 0.6675 0.9704; 0.8441 0.9116 0.9708"}}, "run_times": ["one route's r²SCAN+rVV10 relaxations and elastic bands in our DFT code, with starts and steps from PET-MAD (96 atoms): 638 s on 8 vCPUs (AMD EPYC 9755).", "a search for paths with PET-MAD, and its r²SCAN+rVV10 saddles in our DFT code, 2 runs (96 atoms): 2,789 to 5,126 s each on 16 vCPUs (AMD EPYC 9755, Intel Xeon 6975P-C).", "r²SCAN+rVV10 single points in our DFT code, with a search for lower electronic states and Bader charges (96 atoms): 392 s on 8 vCPUs (AMD EPYC 9755).", "the phases, bands and saddle relaxed again in r²SCAN, in our DFT code, with steps from PET-MAD (96 atoms): 511 s on 8 vCPUs (AMD EPYC 9755).", "r²SCAN single points in our DFT code, with a search for lower electronic states (96 atoms): 200 s on 8 vCPUs (AMD EPYC 9755).", "the phases, bands and saddle relaxed again in PBEsol, in our DFT code, with steps from PET-MAD (96 atoms): 451 s on 8 vCPUs (AMD EPYC 9755).", "PBEsol single points in our DFT code, with a search for lower electronic states (96 atoms): 83 s on 8 vCPUs (AMD EPYC 9755).", "the phases, bands and saddle relaxed again in LDA, in our DFT code, with steps from PET-MAD (96 atoms): 392 s on 8 vCPUs (AMD EPYC 9755).", "LDA single points in our DFT code, with a search for lower electronic states (96 atoms): 57 s on 8 vCPUs (AMD EPYC 9755).", "HSE06 single points in our DFT code, with a search for lower electronic states (96 atoms): 25 s on one H100.", "r²SCAN+rVV10 single points in our DFT code, with a search for lower electronic states and Berry phases (96 atoms): 354 s on 8 vCPUs (AMD EPYC 9755).", "r²SCAN single points in our DFT code, with a search for lower electronic states and Berry phases (96 atoms): 363 s on 8 vCPUs (AMD EPYC 9755).", "PBEsol single points in our DFT code, with a search for lower electronic states and Berry phases (96 atoms): 117 s on 8 vCPUs (AMD EPYC 9755).", "LDA single points in our DFT code, with a search for lower electronic states and Berry phases (96 atoms): 92 s on 8 vCPUs (AMD EPYC 9755)."]}